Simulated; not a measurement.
{"formula": "Na3NpSn2Te6", "space_group": "C2/m", "property": "orbital make-up of the electronic states", "method": {"name": "r²SCAN+rVV10, with Löwdin's projections of the states", "program": "our DFT code", "known_error": "In our tests on 61 crystals, our DFT code and VASP agreed within 0.05 eV on a centre and 1 point on a share nine times in ten, but another choice of orbitals often changes a share by 10 to 60% of itself, and typically moves a centre by 0.1 eV, or by 0.3 for an early metal's d and 0.7 for a metal's p."}, "notes": ["Our DFT code projects the states on free atoms' orbitals, made orthogonal by Löwdin's method, and our own script averages over energy, so counts and shares are approximate.", "A shell's centre is the mean energy of the middle 80% of its filled states, over all its element's atoms, and its marks are the means around their 10% and 90% points. Its count includes its share of the bonds, so a formally empty shell has one too.", "Energies are from the Fermi level, and states are counted down to −12 eV, or −17 for Np 6d, Sn 5s, Sn 5p, Te 5s and Te 5p. A shell may have gaps between its marks, so its centre is a mean and needn't be a level. Weight in a distant band can pull a mark far out, and the centre too.", "In reality the 5f states of Np are much changed by spin–orbit coupling and by correlation, which are left out, so their figures are only a rough guide.", "Densities of states are of both spins, and are converged to about 5%, except beside narrow peaks and in dips. Those at the Fermi level are averaged over about 0.1 eV, so beside a steep edge they take in its tail.", "The rest of the states lies in shells that aren't named, such as most elements' outer s, or in no orbital, as between the atoms. Most metals' empty p shells aren't projected on, so their neighbours' counts and shares take in part of that weight.", "The d shell of Np is wide enough to take in part of the neighbours' states, so its weight in the filled states and at the Fermi level can be too high.", "These states are calculated without spin–orbit coupling, which would split Sn 5p and Te 5p.", "The remaining notes are on the crystal's structure and ground state.", "A partly filled 5f shell has several states in r²SCAN, and a calculation can end in one that is up to 0.1 eV per atom above the lowest, with another gap and another ranking of the magnetic orders. In our tests, r²SCAN's volumes for metals with moments on uranium, plutonium or americium ran from 6% too small to 15% too large.", "The ground state's moments on neptunium are the spins alone, without the orbital moments that spin–orbit coupling brings. The real moments on neptunium, and their order, may be quite different, and in many such metals they vanish.", "DFT can miss strong correlation in the 5f bands of neptunium, so the real states at the Fermi level may be quite different.", "r²SCAN+rVV10 can give a metal moments that are too large, or that the real one lacks, and can choose the wrong order."], "structure": {"cell": {"a": 7.723, "b": 13.339, "c": 7.767, "beta": 109.27}, "sites": [["Na", "2a", 0, 0, 0], ["Na", "4g", 0, 0.3281, 0], ["Np", "2d", 0, 0.5, 0.5], ["Sn", "4h", 0, 0.1654, 0.5], ["Te", "4i", 0.2521, 0, 0.7357], ["Te", "8j", 0.2411, 0.3363, 0.734]], "relaxed_in": "r²SCAN+rVV10", "starting_structure": "a calculated one from the Alexandria database"}, "values": {"filled_shells": {"Np 6d": {"electrons_per_atom": 2.4, "centre_eV": null, "lower_mark_eV": null, "upper_mark_eV": -0.7}, "Np 5f": {"electrons_per_atom": 4.0, "centre_eV": -1.3, "lower_mark_eV": -1.9, "upper_mark_eV": -0.8}, "Sn 5s": {"electrons_per_atom": 1.8, "centre_eV": -5.88, "lower_mark_eV": -9.5, "upper_mark_eV": -0.4}, "Sn 5p": {"electrons_per_atom": 1.9, "centre_eV": null, "lower_mark_eV": null, "upper_mark_eV": -1.8}, "Te 5s": {"electrons_per_atom": 1.7, "centre_eV": -10.72, "lower_mark_eV": -11.3, "upper_mark_eV": -8.7}, "Te 5p": {"electrons_per_atom": 4.6, "centre_eV": -2.11, "lower_mark_eV": -4.0, "upper_mark_eV": -0.9}}, "states_at_the_fermi_level_per_eV_per_atom": 0.33, "mean_states_per_eV_per_atom_in_ranges_from_the_fermi_level": {"−1.5 to 0 eV": 0.79, "−0.3 to 0 eV": 0.36, "0 to 0.3 eV": 0.28, "0 to 1.5 eV": 0.33}, "shares_at_the_fermi_level_percent": {"Te 5p": 55, "Sn 5s": 21, "Np 5f": 14, "Np 6d": 5, "Sn 5p": 2, "Te 5s": 1, "the rest": 3}, "states_at_the_fermi_level_per_eV_per_atom_of_its_element": {"Np 6d": 0.18, "Np 5f": 0.55, "Sn 5s": 0.41, "Sn 5p": 0.035, "Te 5s": 0.005, "Te 5p": 0.36}}, "ground_state": {"method": "r²SCAN+rVV10", "program": "our DFT code", "energy_above_hull_meV_per_atom": 22, "magnetic_order": "antiferromagnetic"}, "notes_on_the_results": {"notes": ["Part of Np 6d lies far down, among the s bands, which pull its lower mark down to −10.7 eV, and can pull its centre too, which comes out at −3.33 eV, so neither is given as a value.", "Part of Sn 5p lies far down, among the s bands, which pull its lower mark down to −10.7 eV, and can pull its centre too, which comes out at −3.86 eV, so neither is given as a value.", "Within 1.5 eV of the Fermi level the density of states, per eV and atom and averaged over about 0.1 eV, is highest (1.61) at −1.05 eV. It stays above half of that from −1.93 to −0.88 eV, which reaches beyond those 1.5 eV. Unaveraged, it is under 0.002, as in a gap or a very light band, from about +0.98 to +1.43 eV."]}, "run_times": {"this_property": ["Our DFT code, r²SCAN+rVV10 single point with density of states (24 atoms, 80 k-points, 441-point k-mesh for the density of states, spin-polarised): 9.3 min on 16 vCPUs (Intel Xeon)."]}}